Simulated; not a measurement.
{"formula": "Sc5Mg2Ag2Zn", "space_group": "P4/mbm", "property": "orbital make-up of the electronic states", "method": {"name": "r²SCAN, with Löwdin's projections of the states", "program": "our DFT code", "known_error": "In our tests on 61 crystals, our DFT code and VASP agreed within 0.05 eV on a centre and 1 point on a share nine times in ten, but another choice of orbitals often changes a share by 10 to 60% of itself, and typically moves a centre by 0.1 eV, or by 0.3 for an early metal's d and 0.7 for a metal's p."}, "notes": ["Our DFT code projects the states on free atoms' orbitals, made orthogonal by Löwdin's method, and our own script averages over energy, so counts and shares are approximate.", "A shell's centre is the mean energy of the middle 80% of its filled states, over all its element's atoms, and its marks are the means around their 10% and 90% points. Its count includes its share of the bonds, so a formally empty shell has one too.", "In our tests against measurement (in arXiv:1505.05245 and arXiv:2007.11150), r²SCAN put the d states of Zn and Cd 1.6 to 3.2 eV too high.", "Energies are from the Fermi level, and states are counted down to −12 eV, or −17 for Sc 3d and Zn 3d. A shell may have gaps between its marks, so its centre is a mean and needn't be a level. Weight in a distant band can pull a mark far out, and the centre too.", "Densities of states are of both spins, and are converged to about 5%, except beside narrow peaks and in dips. Those at the Fermi level are averaged over about 0.1 eV, so beside a steep edge they take in its tail.", "The rest of the states lies in shells that aren't named, such as most elements' outer s, or in no orbital, as between the atoms. Most metals' empty p shells aren't projected on, so their neighbours' counts and shares take in part of that weight.", "The d shell of Sc is wide enough to take in part of the neighbours' states, so its weight in the filled states and at the Fermi level can be too high."], "values": {"filled_shells": {"Sc 3d": {"electrons_per_atom": 2.0, "centre_eV": -1.29, "lower_mark_eV": -4.4, "upper_mark_eV": -0.2}, "Ag 4d": {"electrons_per_atom": 9.7, "centre_eV": -5.81, "lower_mark_eV": -6.1, "upper_mark_eV": -5.5}, "Zn 3d": {"electrons_per_atom": 9.9, "centre_eV": -7.28, "lower_mark_eV": -7.4, "upper_mark_eV": -7.2}}, "states_at_the_fermi_level_per_eV_per_atom": 0.81, "mean_states_per_eV_per_atom_in_ranges_from_the_fermi_level": {"−1.5 to 0 eV": 0.67, "−0.3 to 0 eV": 0.9, "0 to 0.3 eV": 0.83, "0 to 1.5 eV": 1.03}, "shares_at_the_fermi_level_percent": {"Sc 3d": 75, "Ag 4d": 1, "the rest": 24}, "states_at_the_fermi_level_per_eV_per_atom_of_its_element": {"Sc 3d": 1.2, "Ag 4d": 0.038, "Zn 3d": 0.027}}, "structure": {"cell": {"a": 11.442, "c": 3.38}, "sites": [["Sc", "2c", 0, 0.5, 0.5], ["Sc", "8j", 0.0469, 0.1928, 0.5], ["Mg", "4g", 0.18, 0.68, 0], ["Ag", "4g", 0.3664, 0.8664, 0], ["Zn", "2a", 0, 0, 0]], "relaxed_in": "r²SCAN", "starting_structure": "a calculated one from the Alexandria database"}, "ground_state": {"method": "r²SCAN", "program": "our DFT code", "energy_above_hull_meV_per_atom": 88, "magnetic_order": "none"}, "notes_on_the_results": {"notes": ["Within 1.5 eV of the Fermi level the density of states, per eV and atom and averaged over about 0.1 eV, is highest (1.48) at +0.90 eV. It stays above half of that from −0.33 to +1.43 eV. Within 1.5 eV of the Fermi level it is lowest (0.36) at −1.45 eV."]}, "run_times": {"this_property": ["Our DFT code, r²SCAN single point with density of states (20 atoms, 99 k-points, 684-point k-mesh for the density of states): 61 s on 16 vCPUs (Intel Xeon)."]}}